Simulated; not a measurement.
{"formula": "CsNa2Si17", "space_group": "Fd-3m", "property": "surface energy and work function", "of": {"face": "(1 1 1)", "terminations": ["Na, with CsSi6 at 1.10 Å beneath it as cut", "CsSi6, with 3 Si at 1.16 Å beneath it as cut"]}, "method": {"name": "r²SCAN on a slab", "program": "dft", "known_error": "In our r²SCAN tests, work functions were 0.2 eV too low on average and up to 0.7 (37 faces of 16 crystals), and five elements' mean surface energies within 21% of measurement; compounds' are untested."}, "notes": ["The surface stress is rough: in our test on one face of a metal, it went from 0.8 to 1.9 N/m with the mesh and the thickness.", "The cut breaks 21.2 Cs–Si (3.95 to 4.04 Å), 10.6 Na–Si (3.20 to 3.38 Å) and 6.3 Si–Si (2.39 Å) bonds per nm², for the two new faces together.", "The slab's two sides differ, so its energy and stress are their means, and any pair of numbers is in the order of the terminations.", "The slab is bare and stoichiometric. A learned potential (PET-OMat) chose its cut and starting positions, from which r²SCAN relaxed it, with its middle held. A reconstruction may have been missed, and no other thickness was tried."], "values": {"mean_surface_energy_J_per_m2": 0.84, "work_function_eV": [3.43, 3.91], "mean_tensile_surface_stress_averaged_over_directions_N_per_m": -1.0, "outer_atoms_move_out_from_slab_middle_A": [{"Na": 0.03}, {"Si": -0.14, "Cs": 0.53}]}, "structure": {"origin_choice": 2, "cell": {"a": 14.773}, "sites": [["Cs", "8a", 0.125, 0.125, 0.125], ["Na", "16d", 0.5, 0.5, 0.5], ["Si", "8b", 0.375, 0.375, 0.375], ["Si", "32e", 0.2828, 0.2828, 0.2828], ["Si", "96g", 0.0677, 0.0677, 0.87]], "relaxed_in": "r²SCAN", "starting_structure": "a measured one from the Crystallography Open Database", "slab": {"atoms": 80, "thickness_A": 17.1, "surface_cell": {"a": 10.45, "b": 10.45, "gamma": 120.0}}}, "ground_state": {"method": "r²SCAN", "program": "dft", "energy_above_hull_meV_per_atom": 0, "magnetic_order": "none"}, "notes_on_the_results": {"notes": ["The remaining notes are on the crystal's structure and ground state.", "The ground state's Fermi level lies about 0.9 eV above a gap of about 1.0 eV, with 6 electrons between them for every 40 atoms."]}, "run_times": {"this_property": ["The learned potential PET-OMat, first guess at the structure, which DFT may not use (40 atoms): 10 s on 4 vCPUs (AMD EPYC).", "The learned potential PET-OMat, screening and relaxations of candidate slabs, 4 runs: from 2.2 min (at most 112 atoms, 1 face) to 8.2 min (at most 200 atoms, 4 faces) on 16 vCPUs, summing to 15 min.", "r²SCAN relaxation in a fixed cell, 5 runs (80 atoms, cell with vacuum): from 53 s (16 k-points, 5 steps) to 2.0 min (16 k-points, 9 steps) on 16 vCPUs (AMD EPYC), summing to 8.7 min.", "r²SCAN single point, 8 runs: from 55 s (80 atoms, 36 k-points, cell with vacuum) to 1.7 min (80 atoms, 24 k-points, cell with vacuum) on 16 vCPUs (AMD EPYC), summing to 11 min.", "Together these used 9.3 vCPU-hours.", "These runs were for 5 cuts of its faces together."]}}